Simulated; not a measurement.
{"formula": "Cs2PuO2Br4", "space_group": "P2_1/c", "property": "magnetic ordering temperature, exchange couplings and magnons", "method": {"name": "r²SCAN+U (U = 1 eV on Pu) fit to collinear orders' energies, with a classical Monte Carlo", "program": "The DFT code and UppASD 6.0.2", "known_error": "Our tests had too few crystals with such spins to give its error."}, "notes": ["These values belong to the calculated collinear order, which may well not be the real one, and another order would have others.", "The couplings are from the energies of collinear orders, with the relaxed crystal held. 10 runs were made, in cells of up to 36 atoms. The k-meshes have 12 to 20 points.", "The Curie–Weiss temperature is much rougher than an ordering temperature, and can have the wrong sign where couplings compete.", "With the same couplings, quantum spins S would have mean-field and Curie–Weiss temperatures (S + 1)/S times as large as these classical ones.", "With a U the couplings and magnons may still be too strong. Classical spins order too low, which can hide that in the temperature.", "The remaining notes are on the crystal's structure and ground state.", "r²SCAN+U can choose the wrong magnetic order, or give one to a crystal that really has none."], "caution": "Some of these results are doubtful; see the notes after them.", "values": {"curie_temperature_K": null}, "structure": {"cell": {"a": 6.39, "b": 9.922, "c": 10.108, "beta": 105.02}, "sites": [["Cs", "4e", 0.3163, 0.1171, 0.6583], ["Pu", "2a", 0, 0, 0], ["O", "4e", 0.2023, 0.0985, 0.9622], ["Br", "4e", 0.1638, 0.0603, 0.2815], ["Br", "4e", 0.2587, 0.7348, 0.5287]], "relaxed_in": "r²SCAN+U (U = 1 eV on Pu)", "starting_structure": "a guess, made by putting other elements into another crystal's structure, and relaxing or resizing it with learned potentials"}, "ground_state": {"method": "r²SCAN+U", "program": "dft", "energy_above_hull_meV_per_atom": 91, "magnetic_order": "ferromagnetic", "kind_of_order_is_decided_in_this_method": false}, "notes_on_the_results": {"notes": ["Because of the f moments of Pu, none of the figures below is given as a value.", "They are fitted to E = −Σ J e·e over pairs of unit vectors, so a positive J favours parallel spins. There are 3 couplings, out to 8.6 Å, which take in those of longer bonds. The fit misses the energies by 0.00 meV per spin, where those energies span 0.04 meV per spin. The spins are Pu 2.0 μB, by the orders' net moments. Spin–orbit coupling is left out, and the functional describes the f moments of Pu badly, so what follows may be far from the truth.", "The chief couplings in meV, each with the first atom's number of such neighbours: Pu–Pu +0.01 (2 at 6.39 Å), 0.00 (4 at 7.08 Å), 0.00 (4 at 8.62 Å).", "All of one atom's couplings add up to: Pu +0.05 meV.", "In the model this order is stable against every small turn, so no spiral, canting or other order lies lower.", "In a classical Monte Carlo (UppASD) it orders at 0.14 K, against 0.19 K in mean field. The Curie–Weiss temperature is +0.19 K for these classical spins.", "Magnons, by UppASD's linear spin-wave theory without anisotropy: their band is 0.08 meV wide, and the stiffness D of ħω = Dq² is 0.39 meV Å², the geometric mean of three principal values that run from 0.29 to 0.64. That is an exchange stiffness A of 0.00 pJ/m.", "The remaining notes are on the crystal's structure and ground state.", "The ground state's moments on plutonium are the spins alone, without the orbital moments that spin–orbit coupling brings. The real moments on plutonium, and their order, may be quite different, or they may vanish.", "The magnetic order is undecided, since the lowest states are too close to rank with confidence."]}, "run_times": {"this_property": ["r²SCAN+U single point, 9 runs (spin-polarised): from 37 s (18 atoms, 20 k-points) to 3.7 min (36 atoms, 12 k-points) on 16 vCPUs, summing to 14 min.", "r²SCAN+U single point (18 atoms, 20 k-points, spin-polarised): 91 s on 4 vCPUs (Intel Xeon).", "UppASD, classical Heisenberg Monte Carlo temperature scan with the model's ground state and spin waves (2 spins and 10 couplings per cell, supercells of some thousands of spins): 21 s on 16 vCPUs (AMD EPYC).", "Together these used 3.8 vCPU-hours."]}}